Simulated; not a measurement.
{"formula": "Ag3Ga6Al", "space_group": "P-3m1", "property": "plasma frequency and Fermi velocity", "method": {"name": "r²SCAN", "program": "The DFT code and BoltzTraP2 26.3.1", "known_error": "In our tests on 28 metals, its plasma frequencies missed the measured ones by 13% in the median and were mostly too high, most of all in the magnets Fe and FeSn, at 1.7 and 2.6 times the measured."}, "notes": ["BoltzTraP2 interpolated the bands from 2555 irreducible k-points. The sums over the Fermi surface are at 300 K, without spin–orbit coupling. The plasma frequency is Drude's, unscreened. All electrons are taken to have one mean free path λ, which isn't calculated. Correlations that make electrons heavier are left out."], "structure": {"cell": {"a": 3.056, "c": 21.154}, "sites": [["Ag", "1a", 0, 0, 0], ["Ag", "2c", 0, 0, 0.3009], ["Ga", "2d", "1/3", "2/3", 0.1004], ["Ga", "2d", "1/3", "2/3", 0.4019], ["Ga", "2d", "1/3", "2/3", 0.7996], ["Al", "1b", 0, 0, 0.5]], "relaxed_in": "r²SCAN", "starting_structure": "a calculated one from the Alexandria database"}, "values": {"plasma_frequency_eV": 7.37, "rms_fermi_velocity_1e5_m_per_s": 11.6, "resistivity_times_mean_free_path_1e-16_ohm_m2": 11.0, "lowest_plasma_frequency_eV": 5.29, "highest_plasma_frequency_eV": 8.21, "resistivity_times_mean_free_path_along_best_axis_1e-16_ohm_m2": 9.08, "resistivity_times_mean_free_path_along_worst_axis_1e-16_ohm_m2": 18.8}, "ground_state": {"method": "r²SCAN", "program": "dft", "energy_above_hull_meV_per_atom": 85, "magnetic_order": "none"}, "notes_on_the_results": {"notes": ["The plasma frequency is 8.21 eV in the ab plane and 5.29 along c, with a root mean square of 7.37. On their own k-mesh, these sums have 0.26 states per eV and atom at the Fermi level.", "The resistivity times λ is 9.08 × 10⁻¹⁶ Ω m² in the ab plane and 18.8 along c, with a harmonic mean of 11.0."]}, "run_times": {"this_property": ["r²SCAN single point with band energies (10 atoms, 338 k-points, bands at 54 k-points): 12 s on 4 vCPUs (AMD EPYC).", "r²SCAN single point with band energies, 9 runs (10 atoms, 338 k-points): from 11 s (bands at 181 k-points) to 31 s (bands at 1,278 k-points) on 16 vCPUs (AMD EPYC), summing to 2.9 min.", "BoltzTraP2, band interpolation and Boltzmann transport, 5 runs (10 atoms, 9 bands): from 12 s (54 irreducible k-points) to 58 s (2,555 irreducible k-points) on 4 vCPUs (AMD EPYC), summing to 1.9 min.", "Together these used 55 vCPU-minutes."]}}